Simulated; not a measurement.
{"property": "migration barrier of a dopant or an impurity", "host": "Ta", "host_structure": "bcc", "guest": "In", "defect": "In on a site of Ta, paired with a vacancy of Ta", "definition": "The highest point of the lowest path that was found on which the guest can travel without end in at least one direction, counted from the defect's lowest form (a form is a relaxed local minimum). As for diffusion in equilibrium, the path needn't pass through that form, though a guest that starts there has to get out of it first. Only paths on which the vacancy stays within 4.7 Å of the guest's site count, so the path has any way that the vacancy needs round the guest as well as their exchange. It leaves out the energy to form the vacancy.", "method": "Plane-wave PAW DFT in our DFT code, on the host's r²SCAN lattice, with the supercell fixed and all atoms free. Forms were relaxed from many starts and joined by climbing-image elastic bands, in r²SCAN at 420 eV, in 128 sites with 2×2×2 k-points. In all it took 9 relaxations and 13 bands in r²SCAN. r²SCAN's barrier is from single points on the deciding structures, at 520 eV with 4×4×4 k-points. It has no spin polarisation. There is no zero-point, thermal, spin–orbit or added dispersion term.", "known_errors": "r²SCAN missed 10 measured activation energies of solutes in Cu and Al by 0.23 eV on average (at worst 0.56 too low). No other host was checked. The search can miss a lower form or path. A second one, with other random starts and twice the effort, moved 3 of 97 barriers by over 0.1 eV. VASP, on the same structures, came within 0.02 eV of 18 r²SCAN barriers of closed-shell defects in hosts with a gap, on average, and 0.11 at worst.", "migration_barrier_eV": {"r2SCAN": 0.98}, "r2SCAN_barrier_is_for_travel": "in all three dimensions", "highest_hop_in_which_the_guest_moves": {"top_over_the_lowest_form_eV": {"r2SCAN": 0.75}, "top_over_its_own_lower_end_in_r2SCAN_as_relaxed_eV": 0.74}, "diffusion_by_thermal_vacancies": {"about": "The activation energy is the formation energy, less the binding (positive if they attract), plus the migration barrier, all in r²SCAN.", "r2SCAN_vacancy_formation_eV": 3.05, "r2SCAN_binding_of_the_lowest_pair_eV": 0.25, "r2SCAN_activation_energy_eV": 3.77}, "directions": {"about": "These are r²SCAN's as relaxed, and those by extent count from form A. Directions and planes are in the conventional cell, and stand for their equivalents, which together may span more dimensions than one path does. All but the lowest had a lighter search, and so are upper bounds.", "r2SCAN_barriers_by_extent_of_travel_eV": {"in all three dimensions": 0.99}}, "path": {"about": "Structures and energies here are r²SCAN's as relaxed, before the final single points, and energies count from form A. A letter stands for all of a form's copies by symmetry, and a hop may be taken either way. Up to five of the lowest forms are listed, with those on the path. Other atoms than those named may lie well off their sites.", "forms": {"A": {"r2SCAN_energy_eV": 0.0, "is": "In on a site of Ta, with a site of Ta empty 2.9 Å from its own. Nearest to the guest are 13 Ta at 2.94 to 3.38 Å."}, "B": {"r2SCAN_energy_eV": 0.07, "is": "In on a site of Ta, with a site of Ta empty 3.3 Å from its own. Nearest to the guest are 8 Ta at 2.93 to 2.95 Å and 5 Ta at 3.24 to 3.28 Å."}, "C": {"r2SCAN_energy_eV": 0.29, "is": "In on a site of Ta, with a site of Ta empty 4.7 Å from its own. Nearest to the guest are 8 Ta at 2.95 to 3.00 Å and 6 Ta at 3.29 to 3.34 Å."}}, "hops": [{"hop": 1, "between": ["A", "B"], "largest_moves": "Ta by 2.6 Å", "r2SCAN_energies_along_it_eV": [0.0, 0.23, 0.73, 0.99, 0.79, 0.3, 0.07], "is_the_highest": true}, {"hop": 2, "between": ["A", "A"], "largest_moves": "In by 2.6 Å", "r2SCAN_energies_along_it_eV": [0.0, 0.17, 0.6, 0.74, 0.71, 0.41, 0.17, 0.0]}], "a_sequence_of_hops_that_repeats": [1, 1, 2], "at_the_highest_saddle": "Nearest to the guest are 8 Ta at 2.89 to 3.00 Å and 5 Ta at 3.22 to 3.30 Å."}, "r2SCAN_as_relaxed_by_sites_in_the_supercell_eV": {"128": 0.99}, "structures": {"about": "The cells are the host's r²SCAN ones. The atoms are those within 4.5 Å of the guest, in Å from it, as r²SCAN relaxed them. The saddle needn't lie beside the lowest form.", "space_group": "Im-3m (229)", "conventional_cell_ang": [[3.305, 0.0, 0.0], [0.0, 3.305, 0.0], [0.0, 0.0, 3.305]], "supercell_ang": [[0.0, 13.219, 0.0], [13.219, 0.0, 0.0], [0.0, 0.0, -13.219]], "lowest_form": ["In 0.00 0.00 0.00", "Ta 1.63 1.63 1.83", "Ta -1.83 1.63 -1.63", "Ta 1.63 -1.83 -1.63", "Ta -1.75 1.63 1.74", "Ta 1.63 -1.75 1.74", "Ta -1.75 -1.74 -1.63", "Ta -1.76 -1.76 1.76", "Ta 0.02 3.19 -0.02", "Ta 3.19 0.02 -0.02", "Ta 0.02 0.02 -3.19", "Ta -0.07 -0.07 3.37", "Ta -0.07 -3.37 0.07", "Ta -3.38 -0.07 0.07", "Ta 3.18 -0.01 -3.18", "Ta 3.18 3.18 0.01", "Ta -0.01 3.18 -3.18"], "highest_saddle": ["In 0.00 0.00 0.00", "Ta 0.88 0.88 -2.61", "Ta 1.73 -1.71 1.61", "Ta -1.71 1.73 1.61", "Ta 1.69 1.69 1.66", "Ta -1.72 -1.72 1.62", "Ta -1.59 -1.59 -1.88", "Ta -1.73 1.66 -1.80", "Ta 1.66 -1.73 -1.80", "Ta -0.01 -0.01 3.22", "Ta 3.24 0.05 -0.16", "Ta 0.05 3.24 -0.16", "Ta -0.02 -3.29 -0.08", "Ta -3.29 -0.02 -0.08"]}, "warnings_in_any_run_including_those_set_aside": {"cutoff_below_recommended": "The cutoff of 420 eV is below the recommended 500 eV.", "neb_end_point": "The last end point is at least 0.287 eV higher than another geometry on the same side of the energy maximum, so the barrier from this end point is underestimated."}, "run_times": ["a stretch of the search, which is many r²SCAN relaxations and elastic bands, in our DFT code, 2 runs (127 atoms): 2,523 to 6,367 s each on 32 vCPUs (AMD EPYC).", "r²SCAN single point, at the higher cutoff and on the finer mesh, in our DFT code, 6 runs (127 atoms): 465 to 583 s each on 16 vCPUs (AMD EPYC).", "r²SCAN relaxation and single point of a cell without the pair, in our DFT code, 3 runs (127 to 128 atoms): 562 to 767 s each on 16 vCPUs (AMD EPYC)."]}